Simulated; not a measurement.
{"formula": "CuZn2IrO6", "space_group": "P2_1/c", "property": "plasma frequency and Fermi velocity", "method": {"name": "r²SCAN+U (U = 3 eV on Cu)", "program": "The DFT code and BoltzTraP2 26.3.1", "known_error": "In our tests on 28 metals, its plasma frequencies missed the measured ones by 13% in the median and were mostly too high, most of all in the magnets Fe and FeSn, at 1.7 and 2.6 times the measured."}, "notes": ["BoltzTraP2 interpolated the bands from 1351 irreducible k-points. The sums over the Fermi surface are at 300 K, without spin–orbit coupling. The plasma frequency is Drude's, unscreened. All electrons are taken to have one mean free path λ, which isn't calculated. Correlations that make electrons heavier are left out.", "These figures depend on the U, and this method can leave a real Mott insulator metallic.", "These are the figures of the magnetic order that is given, and can change much with that order.", "The remaining notes are on the crystal's structure and ground state.", "The ground state's two gaps alone don't show whether spin–orbit coupling has inverted the bands.", "The magnetic orders were compared without spin–orbit coupling, which is strong on Ir, and can change which is lowest.", "r²SCAN+U can choose the wrong magnetic order, or give one to a crystal that really has none."], "caution": "Some of these results are doubtful; see the notes after them.", "values": {"plasma_frequency_eV": 0.28, "rms_fermi_velocity_1e5_m_per_s": 1.07, "resistivity_times_mean_free_path_1e-16_ohm_m2": 794, "lowest_plasma_frequency_eV": 0.18, "highest_plasma_frequency_eV": 0.34, "resistivity_times_mean_free_path_along_best_axis_1e-16_ohm_m2": 588, "resistivity_times_mean_free_path_along_worst_axis_1e-16_ohm_m2": null}, "structure": {"cell": {"a": 4.891, "b": 5.037, "c": 9.821, "beta": 119.7}, "sites": [["Cu", "2a", 0, 0, 0], ["Zn", "4e", 0.2603, 0.0405, 0.7389], ["Ir", "2d", 0.5, 0, 0.5], ["O", "4e", 0.1506, 0.1138, 0.3044], ["O", "4e", 0.2412, 0.6932, 0.0568], ["O", "4e", 0.409, 0.2037, 0.1063]], "relaxed_in": "r²SCAN+U (U = 3 eV on Cu)", "starting_structure": "a calculated one from the Alexandria database"}, "ground_state": {"method": "r²SCAN+U", "program": "dft", "energy_above_hull_meV_per_atom": 61, "magnetic_order": "antiferromagnetic"}, "notes_on_the_results": {"notes": ["The plasma frequency is 0.34 eV at 4° from a, 0.29 along b and 0.18 at 4° from the normal to the ab plane, with a root mean square of 0.28. On their own k-mesh, these sums have 0.027 states per eV and atom at the Fermi level.", "The resistivity times λ is 588 × 10⁻¹⁶ Ω m² at 2° from a, 753 along b and 1300 at 2° from the normal to the ab plane, with a harmonic mean of 794. A product of over 999 isn't given as a value, since it is only rough, and the k-mesh's noise can make it far too low.", "A plasma frequency under 0.2 eV may be mostly the k-mesh's noise.", "In this method it has few carriers, whose number rests on a slight overlap of the bands, so these figures are only rough.", "The remaining notes are on the crystal's structure and ground state.", "The crystal comes out as a metal with its U, which suits insulators: a U favours moments, and an order of charges or orbitals that would open a gap can be missed."]}, "run_times": {"this_property": ["r²SCAN+U single point with band energies, 7 runs (20 atoms, 392 k-points, spin-polarised): from 76 s (bands at 170 k-points) to 1.8 min (bands at 450 k-points) on 16 vCPUs (AMD EPYC), summing to 10 min.", "BoltzTraP2, band interpolation and Boltzmann transport, 3 runs (20 atoms, 6 bands): from 4 s (170 irreducible k-points) to 11 s (1,351 irreducible k-points) on 4 vCPUs (AMD EPYC), summing to 20 s.", "Together these used 2.7 vCPU-hours."]}}